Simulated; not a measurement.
{"material": "amorphous Si₈₀Ca₂₀ oxide", "nominal_atomic_percent": {"Ca": 7.14, "O": 64.29, "Si": 28.57}, "how_its_cells_were_made": "The learned potential PET-MAD-S 1.6 cooled 6 melts of about 98 atoms (starting temperature 3800 to 4400 K) at 83 to 96 K/ps, with its pressure corrected to DFT's, to 45% of their starting temperature, and then to 300 K in a few ps. VASP, in r²SCAN+rVV10 without spin, then relaxed each glass's atoms and volume at 0 K. Springs kept the hot anions from pairing. So fast a quench leaves more disorder than a real glass has, and the composition may really crystallise or unmix.", "cell": "Number 4 of 6. One cell's values scatter about the glass's.", "atoms_in_the_cell": {"Ca": 7, "O": 63, "Si": 28}, "structure": {"method": "A learned potential's quench, last relaxed in r²SCAN+rVV10 by our DFT code.", "cubic_cell_side_angstrom": 11.117, "positions_angstrom": {"Ca": [[3.31, 9.5, 7.62], [7.92, 9.34, 9.54], [6.1, 10.59, 5.58], [5.68, 6.75, 9.17], [0.89, 7.6, 2.34], [2.23, 7.06, 10.02], [2.2, 7.06, 5.29]], "O": [[8.02, 7.14, 8.93], [0.44, 2.75, 6.46], [6.36, 8.25, 10.76], [8.28, 0.06, 2.62], [6.42, 3.89, 4.37], [1.69, 3.48, 4.36], [10.36, 3.04, 0.21], [4.25, 2.28, 0.74], [10.43, 9.65, 9.8], [8.18, 2.59, 9.9], [8.96, 9.57, 0.68], [5.09, 11.07, 7.45], [2.26, 4.81, 6.64], [9.6, 8.69, 2.96], [10.04, 0.65, 6.89], [4.72, 4.0, 6.99], [3.56, 5.47, 8.93], [3.5, 0.57, 9.35], [4.72, 5.84, 4.64], [10.67, 7.05, 8.8], [0.1, 5.28, 5.54], [5.79, 10.62, 9.99], [10.33, 9.17, 7.32], [0.35, 8.04, 4.55], [2.22, 3.51, 1.77], [6.54, 4.46, 8.85], [4.33, 7.45, 6.77], [9.26, 9.74, 5.18], [2.74, 8.98, 3.0], [8.77, 2.71, 2.25], [4.86, 7.63, 2.56], [2.5, 9.31, 5.59], [7.26, 3.23, 6.68], [1.53, 8.65, 8.61], [6.82, 6.17, 3.1], [4.36, 9.61, 0.89], [4.26, 10.79, 4.33], [1.91, 2.28, 10.58], [9.24, 5.47, 7.24], [0.33, 10.23, 1.32], [10.42, 2.67, 8.72], [6.35, 1.91, 2.24], [1.45, 10.98, 3.76], [7.09, 8.91, 2.6], [2.83, 2.92, 8.27], [7.83, 1.77, 4.5], [6.17, 7.99, 4.89], [6.46, 5.88, 6.65], [5.0, 4.29, 2.33], [9.17, 6.99, 5.05], [9.44, 4.94, 9.75], [8.94, 4.27, 4.94], [1.86, 5.82, 3.25], [11.11, 7.81, 0.35], [4.14, 8.5, 9.55], [7.87, 10.27, 7.36], [5.74, 2.0, 9.18], [2.78, 7.45, 0.96], [6.3, 3.66, 0.18], [1.15, 0.94, 8.31], [10.99, 4.16, 2.53], [2.32, 0.8, 1.54], [11.04, 1.5, 2.3]], "Si": [[8.48, 9.61, 2.23], [6.28, 7.7, 3.25], [6.68, 3.13, 9.82], [9.94, 8.37, 4.56], [3.35, 4.37, 7.8], [6.25, 4.37, 7.24], [5.11, 9.22, 10.62], [7.69, 3.28, 5.12], [9.62, 5.56, 5.68], [10.57, 9.28, 0.29], [2.66, 2.24, 0.9], [2.34, 1.68, 9.15], [9.28, 6.2, 8.7], [11.03, 1.71, 7.58], [0.99, 0.28, 2.27], [9.62, 3.35, 9.93], [5.39, 6.83, 5.8], [7.81, 1.58, 2.86], [1.46, 4.32, 2.97], [10.32, 2.87, 1.82], [5.09, 0.53, 8.93], [5.7, 5.06, 3.56], [9.33, 10.29, 6.73], [11.08, 8.63, 8.64], [2.82, 10.12, 4.25], [5.49, 3.02, 1.43], [1.12, 4.02, 5.77], [3.68, 8.44, 1.79]]}}, "density": {"method": "The volume that VASP's r²SCAN+rVV10 gave after the learned potential's quench.", "known_error": "It was 4% from the measured density (root mean square) in 45 oxide glasses and dense films.", "g_per_cm3": 2.51}, "thermal_conductivity": {"method": "Calculated by the harmonic theory of Allen and Feldman, in r²SCAN+rVV10 without spin, by our plane-wave PAW DFT code. That relaxed the cell's atoms again at its volume, to 0.003 eV/Å, and found its force constants by perturbation theory, at 500 eV and Γ. They were interpolated to 4×4×4 wavevectors, with the long-ranged forces of the Born charges. A mode's diffusivity sums its couplings to the others by the heat flux, and we gave that sum's delta function a Gaussian's standard deviation of 1.4 meV, which is four spacings of the lower half of the modes. The modes have Bose–Einstein statistics, and the structure is frozen at every temperature. Anharmonicity, the long free paths of sound waves, any electrons' heat and a film's interfaces are left out.", "known_error": "It usually reads low, and it failed its check on films. For about 55 bulk oxide glasses at room temperature, it gave a median 0.8 of the measured value, and 0.65 to 1.1 for eight in ten. About a quarter of those were measured as diffusivities, which we multiplied by our own heat capacities. For 19 oxide and nitride films the median was 0.8 too, but that range was 0.5 to 1.6, and it predicted the changes between one laboratory's films no better than assuming none. In–Zn and In–Ga–Zn oxides read 0.45 to 0.75, and no oxide of Hf or Zr could be checked. Other temperatures are nearly unchecked, and the cold values can be much lower still, as Si₃N₄'s was at 100 K.", "at_300_k_w_per_m_k": 0.957, "along_x_y_and_z_at_300_k_w_per_m_k": [0.926, 0.865, 1.08], "by_temperature_w_per_m_k": {"100 K": 0.493, "150 K": 0.676, "200 K": 0.801, "250 K": 0.891, "300 K": 0.957, "400 K": 1.05, "500 K": 1.11, "600 K": 1.14}}, "dielectric_response": {"method": "Perturbation theory in r²SCAN+rVV10 by our DFT code, on a shifted 2×2×2 mesh, with the ions' part from the harmonic modes at Γ. One soft mode can dominate that part in a cell.", "known_error": "These weren't themselves checked against measurements. In 356 oxide cells both constants were a median 2% above those of a method in VASP, whose static constant erred by about 25% against measured oxides. That one was 1.6 to 1.8 times too high for five of nine films with much La or Zr, and only 0.4 to 0.6 of the four highest measured constants, those of Nb₂O₅, SrTa₂O₆, LaLuO₃ and a bismuth borate.", "electronic_dielectric_constant": 2.38, "static_dielectric_constant": 5.96, "mean_born_charges_e": {"Ca": 2.31, "O": -1.68, "Si": 3.21}}, "run_times": ["r²SCAN+rVV10 relaxation, perturbation theory with a field and Allen–Feldman sums in our DFT code (98 atoms): 382 s on 16 vCPUs (AMD EPYC)."]}